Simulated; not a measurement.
{"formula": "SiC", "space_group": "R3m", "property": "point defect", "of": {"defect": "N on C's site", "site": ["C", "3a", 0, 0, 0.131]}, "method": {"name": "DD-RSH-CAM supercell at one k-point, with the atoms held where r²SCAN left them after a search in PBEsol, and corrected for its size", "program": "VASP 6.6.1, with our DFT code for the band gap and the permittivities, and pydefect 0.10.1 for the correction", "known_error": "Seventeen donors' levels were 0.19 eV from measured ones on average, but the six deeper than 0.1 eV were 0.4 off and the worst 1.7."}, "notes": ["The remaining notes are on the crystal's structure and ground state.", "The gap in r²SCAN is typically 20 to 30% too narrow, by our tests."], "caution": "Some of these results are doubtful; see the notes after them.", "values": {"stable_charges": null, "transition_levels": null}, "structure": {"cell": {"a": 3.079, "c": 52.864}, "sites": [["Si", "3a", 0, 0, 0], ["Si", "3a", 0, 0, 0.0953], ["Si", "3a", 0, 0, 0.2381], ["Si", "3a", 0, 0, 0.381], ["Si", "3a", 0, 0, 0.5238], ["Si", "3a", 0, 0, 0.6191], ["Si", "3a", 0, 0, 0.8095], ["C", "3a", 0, 0, 0.0357], ["C", "3a", 0, 0, 0.131], ["C", "3a", 0, 0, 0.2739], ["C", "3a", 0, 0, 0.4168], ["C", "3a", 0, 0, 0.5595], ["C", "3a", 0, 0, 0.6548], ["C", "3a", 0, 0, 0.8453]], "relaxed_in": "r²SCAN", "starting_structure": "a calculated one from the Materials Project"}, "ground_state": {"method": "r²SCAN", "program": "our DFT code", "energy_above_hull_meV_per_atom": 0, "magnetic_order": "none"}, "notes_on_the_results": {"notes": ["Charges from +1 to −1 were calculated, in a supercell of 126 atoms whose images lie 9.2 Å apart. There, at one mean-value k-point, away from Γ, VASP relaxed twelve defect structures with PBEsol, and then, with r²SCAN, the best at each charge that the defect held. A relaxation stops, often at its first step in the second functional, once it is predicted to gain under 4 meV more in the first or 8 meV in the second, and that gain is counted. One that runs out of steps may have up to 50 meV left. The size correction (after Kumagai and Oba) uses a static permittivity of 9.8 to 10.2 by axis. Of three sites it is on the one that is lowest at a charge of +1, by 0.01 and 0.07 eV in PBEsol. Its other charges were started only there, and on another site its levels may differ. Of the seven sites that C has, only three were calculated.", "VASP then ran DD-RSH-CAM on three of the defect's structures and on the perfect cell, with the atoms held. Those are the states that were stable in r²SCAN or might become so, and the hybrid hasn't tested any other charge. The valence-band top is the perfect cell's highest level, moved by r²SCAN's step from its k-point to the true top, and the gap of 3.0 eV is DD-RSH-CAM's by our DFT code. DD-RSH-CAM's share of exact exchange falls from 100% at short range to 15% at long range, which is the inverse of the crystal's electronic permittivity, and is half way between at 0.3 Å.", "Its levels in DD-RSH-CAM aren't settled, since at a charge of 0 a carrier has a wide orbital, which in so small a cell gains up to 0.2 eV too much by exchange with itself.", "Counting from the valence-band top, the study from r²SCAN's energies, in HSE06's gap of 2.7 eV, has (+1/0) shallow, about 0.069 eV from the conduction-band bottom by a hydrogen-like model.", "These further numbers aren't settled. By DD-RSH-CAM's own states, at +1, 0 and −1, (+1/0) lies 0.11 eV below the conduction-band bottom. The energy of so spread an electron depends on the cell. At its one k-point, the perfect crystal's lowest empty level lies 0.54 eV above the conduction-band bottom, and the electron gains up to 0.25 eV by exchange with itself."]}, "run_times": {"this_property": ["Our DFT code, r²SCAN DFPT permittivity and Born charges with their ground state (14 atoms, 64 k-points, further k-points of its own for the field's response): 12 s on 16 vCPUs (AMD EPYC).", "Our DFT code, RPA@r²SCAN dielectric matrix at one q-point with its ground state (14 atoms, 16 k-points, 1,298 empty bands, 150 eV screening cutoff): 26 s on 16 vCPUs (AMD EPYC).", "Our DFT code, DD-RSH-CAM single point (14 atoms, 64 k-points): 18 s on 16 vCPUs (AMD EPYC).", "Our DFT code, DD-RSH-CAM's screened stand-in single point with band energies (14 atoms, 64 k-points, bands at 1 k-point): 25 s on 16 vCPUs (AMD EPYC).", "Our DFT code, r²SCAN single point (14 atoms, 64 k-points): 6 s on 4 vCPUs (AMD EPYC).", "Our DFT code, HSE06 single point with band energies (14 atoms, 64 k-points, bands at 1 k-point): 23 s on 16 vCPUs (AMD EPYC).", "Our DFT code, r²SCAN single point with band energies (14 atoms, 169 k-points, bands at 4 k-points): 10 s on 4 vCPUs (AMD EPYC).", "Our DFT code, r²SCAN DFPT Γ-point phonons, permittivity and Born charges with their ground state (14 atoms, 64 k-points, further k-points of its own for the field's response): 23 s on 16 vCPUs (AMD EPYC).", "pydefect, finite-size charge corrections, 15 runs: 2 to 4 s each on 4 vCPUs, summing to 41 s.", "Its runs, timed or not, include those on the perfect crystal, and the semilocal search for the defect's structures."]}}